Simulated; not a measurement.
{"formula": "ZrPt", "space_group": "Pm-3m", "property": "surface energy and work function", "of": {"face": "(1 1 1)", "terminations": ["Pt, with Zr at 0.96 Å beneath it as cut", "Zr, with Pt at 0.96 Å beneath it as cut"]}, "method": {"name": "r²SCAN on a slab", "program": "dft", "known_error": "In our r²SCAN tests, work functions were 0.2 eV too low on average and up to 0.7 (37 faces of 16 crystals), and five elements' mean surface energies within 21% of measurement; compounds' are untested."}, "notes": ["The surface stress is rough: in our test on one face of a metal, it went from 0.8 to 1.9 N/m with the mesh and the thickness.", "The cut breaks 31.0 Zr–Pt (2.89 Å), 15.5 Pt–Pt (3.34 Å) and 15.5 Zr–Zr (3.34 Å) bonds per nm², for the two new faces together.", "The slab's two sides differ, so its energy and stress are their means, and any pair of numbers is in the order of the terminations.", "The slab is bare and stoichiometric. A learned potential (PET-OMat) chose its cut and starting positions, from which r²SCAN relaxed it, with its middle held. A reconstruction may have been missed, and no other thickness was tried.", "The values leave out spin–orbit coupling.", "The remaining notes are on the crystal's structure and ground state.", "A real form can lie above another if it is made at high pressure or temperature. DFT can also misrank two forms, as r²SCAN puts rutile above anatase, and hcp Co above bcc."], "caution": "Some of these results are doubtful; see the notes after them.", "values": {"mean_surface_energy_J_per_m2": 1.46, "work_function_eV": [3.99, 3.2], "mean_tensile_surface_stress_averaged_over_directions_N_per_m": 3.0, "outer_atoms_move_out_from_slab_middle_A": [{"Pt": -0.33}, {"Zr": -0.31}]}, "structure": {"cell": {"a": 3.342}, "sites": [["Zr", "1a", 0, 0, 0], ["Pt", "1b", 0.5, 0.5, 0.5]], "relaxed_in": "r²SCAN", "starting_structure": "a calculated one from the Materials Project", "slab": {"atoms": 16, "thickness_A": 15.4, "surface_cell": {"a": 4.73, "b": 4.73, "gamma": 60.0}}}, "ground_state": {"method": "r²SCAN", "program": "dft", "energy_above_hull_meV_per_atom": 231, "magnetic_order": "none"}, "notes_on_the_results": {"notes": ["Relaxed in a learned potential, the crystal itself gains a little by distorting, which may have lowered this surface energy by up to 0.13 J/m².", "Another cut of this face, which the learned potential puts about as low or lower, wasn't calculated to the end or failed a check.", "The remaining notes are on the crystal's structure and ground state.", "The crystal lies 231 meV per atom above another structure of this formula, one from the Materials Project in space group Cmcm."]}, "run_times": {"this_property": ["The learned potential PET-OMat, first guess at the structure, which DFT may not use (2 atoms): 8 s on 4 vCPUs (AMD EPYC).", "The learned potential PET-OMat, screening and relaxations of candidate slabs, 3 runs (at most 112 atoms): from 30 s (1 face) to 2.0 min (7 faces) on 16 vCPUs (AMD EPYC), summing to 3.0 min.", "r²SCAN relaxation in a fixed cell, 4 runs (cell with vacuum): from 21 s (14 atoms, 88 k-points, 5 steps) to 69 s (32 atoms, 40 k-points, 6 steps) on 16 vCPUs (Intel Xeon), summing to 2.3 min.", "r²SCAN single point, 4 runs (cell with vacuum): from 15 s (16 atoms, 144 k-points) to 74 s (32 atoms, 84 k-points) on 16 vCPUs (Intel Xeon), summing to 2.4 min.", "r²SCAN single point, 4 runs: from 22 s (4 atoms, 2,880 k-points) to 87 s (4 atoms, 2,856 k-points) on 4 vCPUs (Intel Xeon), summing to 3.1 min.", "Together these used 2.3 vCPU-hours.", "These runs were for 4 cuts of its faces together."]}}